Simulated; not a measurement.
{"formula": "SrGa2GeO6", "space_group": "C2/c", "property": "electric field gradients and quadrupole couplings", "method": {"name": "r²SCAN", "program": "dft", "known_error": "In our tests on 74 crystals, 83 quadrupole couplings of various elements lay typically 10% from the measured ones, and within 25% four times in five, though small ones can be far off."}, "notes": ["The gradients are for atoms at rest. Vzz is the tensor's principal value of largest size. A coupling is the size of eQVzz/h, for the isotope's tabulated quadrupole moment Q (Stone, IAEA, INDC(NDS)-0833, 2021). A site's number counts its element's sites in the structure's order.", "The remaining notes are on the crystal's structure and ground state.", "The gap in r²SCAN is typically 20 to 30% too narrow, by our tests."], "caution": "Some of these results are doubtful; see the notes after them.", "values": {"sites": {"Sr": {"Vzz_1e21_V_per_m2": -9.54, "asymmetry": 0.71, "isotope": "87Sr", "quadrupole_coupling_size_MHz": 70.4, "highest_NQR_line_MHz": 11.2}, "Ga": {"Vzz_1e21_V_per_m2": -8.78, "asymmetry": 0.81, "Vzz_axis": "at 18° to its shortest bond (to O)", "isotope": "69Ga", "quadrupole_coupling_size_MHz": 36.3, "highest_NQR_line_MHz": 20.0}, "Ge": {"Vzz_1e21_V_per_m2": 3.44, "asymmetry": 0.68, "isotope": "73Ge", "quadrupole_coupling_size_MHz": 16.3, "highest_NQR_line_MHz": 2.62}, "O1": {"Vzz_1e21_V_per_m2": 9.82, "asymmetry": 0.21, "isotope": "17O", "quadrupole_coupling_size_MHz": 6.08, "highest_NQR_line_MHz": 1.81}, "O2": {"Vzz_1e21_V_per_m2": 10.9, "asymmetry": 0.26, "isotope": "17O", "quadrupole_coupling_size_MHz": 6.77, "highest_NQR_line_MHz": 2.01}, "O3": {"Vzz_1e21_V_per_m2": 10.0, "asymmetry": 0.66, "isotope": "17O", "quadrupole_coupling_size_MHz": 6.19, "highest_NQR_line_MHz": 1.73}}}, "structure": {"cell": {"a": 11.063, "b": 9.209, "c": 6.373, "beta": 119.35}, "sites": [["Sr", "4e", 0, 0.1897, 0.25], ["Ga", "8f", 0.2007, 0.4432, 0.1574], ["Ge", "4e", 0, 0.8164, 0.25], ["O", "8f", 0.1065, 0.0767, 0.6799], ["O", "8f", 0.1064, 0.2736, 0.0155], ["O", "8f", 0.1655, 0.4298, 0.4138]], "relaxed_in": "r²SCAN", "starting_structure": "a calculated one from the Alexandria database"}, "ground_state": {"method": "r²SCAN", "program": "dft", "energy_above_hull_meV_per_atom": 84, "magnetic_order": "none"}, "notes_on_the_results": {"notes": ["By Löwdin's projections, Ga's p orbital along the axis of Vzz holds 0.44 electrons, and the two across it 0.40 each on average. These counts move charge from anions to cations, so they compare only between sites with like neighbours, and to about 0.03 electron. In our tests an imbalance of under 0.2 electron followed the gradient poorly.", "Where the asymmetry is near 1, Vzz's sign and axis say little."]}, "run_times": {"this_property": ["r²SCAN single point with electric field gradients (20 atoms, 147 k-points): 10 s on 16 vCPUs (AMD EPYC).", "r²SCAN single point (20 atoms, 147 k-points): 19 s on 16 vCPUs (AMD EPYC).", "Together these used 7.7 vCPU-minutes."]}}